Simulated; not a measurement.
{"formula": "Nd2RhSi3", "space_group": "P6/mmm", "property": "plasma frequency and Fermi velocity", "method": {"name": "r²SCAN", "program": "Our DFT code and BoltzTraP2 26.3.1", "known_error": "In our tests on 28 metals, its plasma frequencies missed the measured ones by 13% in the median and were mostly too high, most of all in the magnets Fe and FeSn, at 1.7 and 2.6 times the measured."}, "notes": ["BoltzTraP2 interpolated the bands from 16800 irreducible k-points. The sums over the Fermi surface are at 300 K, without spin–orbit coupling. The plasma frequency is Drude's, unscreened. All electrons are taken to have one mean free path λ, which isn't calculated. Correlations that make electrons heavier are left out.", "The remaining notes are on the crystal's structure and ground state.", "Nd is calculated as trivalent, with its 4f electrons held in the core, so their moment and levels are left out. Its PAW file is pslibrary's, regenerated with an added f projector that was set by agreement with VASP."], "values": {"plasma_frequency_eV": 2.99, "rms_fermi_velocity_1e5_m_per_s": 3.95, "resistivity_times_mean_free_path_1e-16_ohm_m2": 24.6, "lowest_plasma_frequency_eV": 2.96, "highest_plasma_frequency_eV": 3.05, "resistivity_times_mean_free_path_along_best_axis_1e-16_ohm_m2": 23.0, "resistivity_times_mean_free_path_along_worst_axis_1e-16_ohm_m2": 25.5}, "structure": {"cell": {"a": 8.221, "c": 4.237}, "sites": [["Nd", "1a", 0, 0, 0], ["Nd", "3f", 0.5, 0, 0], ["Rh", "2d", "1/3", "2/3", 0.5], ["Si", "6m", 0.1673, 0.3346, 0.5]], "relaxed_in": "r²SCAN", "starting_structure": "a calculated one from the Materials Project"}, "ground_state": {"method": "r²SCAN", "program": "our DFT code", "energy_above_hull_meV_per_atom": 0, "magnetic_order_without_4f_moments": "none"}, "notes_on_the_results": {"notes": ["The plasma frequency is 2.96 eV in the ab plane and 3.05 along c, with a root mean square of 2.99. On their own k-mesh, these sums have 0.45 states per eV and atom at the Fermi level.", "The resistivity times λ is 25.5 × 10⁻¹⁶ Ω m² in the ab plane and 23.0 along c, with a harmonic mean of 24.6.", "The remaining notes are on the crystal's structure and ground state.", "The crystal's relaxation began in space group P6_3/mmc with 24 atoms in the primitive cell, and ended within 0.03 Å of the higher symmetry of space group P6/mmm."]}, "run_times": {"this_property": ["Our DFT code, r²SCAN single point with band energies (12 atoms, 225 k-points, bands at 42 k-points): 20 s on 4 vCPUs (AMD EPYC).", "Our DFT code, r²SCAN single point with band energies, 30 runs (12 atoms, 225 k-points): from 10 s (bands at 90 k-points) to 2.2 min (bands at 1,550 k-points) on 16 vCPUs (AMD EPYC), summing to 19 min.", "BoltzTraP2, band interpolation and Boltzmann transport, 6 runs (12 atoms): from 4 s (7 bands, 42 irreducible k-points) to 96 s (7 bands, 3,100 irreducible k-points) on 4 vCPUs (AMD EPYC), summing to 2.2 min.", "BoltzTraP2, band interpolation and Boltzmann transport, 2 runs (12 atoms, 7 bands): 7.5 min (8,448 irreducible k-points) and 48 min (16,800 irreducible k-points) on 32 vCPUs (Intel Xeon).", "Together these used 35 vCPU-hours."]}}